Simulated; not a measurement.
{"formula": "La12Co5Pt", "space_group": "C2/m", "property": "orbital make-up of the electronic states", "method": {"name": "r²SCAN+rVV10, with Löwdin's projections of the states", "program": "our DFT code", "known_error": "In our tests on 61 crystals, our DFT code and VASP agreed within 0.05 eV on a centre and 1 point on a share nine times in ten, but another choice of orbitals often changes a share by 10 to 60% of itself, and typically moves a centre by 0.1 eV, or by 0.3 for an early metal's d and 0.7 for a metal's p."}, "notes": ["Our DFT code projects the states on free atoms' orbitals, made orthogonal by Löwdin's method, and our own script averages over energy, so counts and shares are approximate.", "A shell's centre is the mean energy of the middle 80% of its filled states, over all its element's atoms, and its marks are the means around their 10% and 90% points. Its count includes its share of the bonds, so a formally empty shell has one too.", "Energies are from the Fermi level, and states are counted down to −12 eV, or −17 for La 5d. A shell may have gaps between its marks, so its centre is a mean and needn't be a level. Weight in a distant band can pull a mark far out, and the centre too.", "Densities of states are of both spins, and are converged to about 5%, except beside narrow peaks and in dips. Those at the Fermi level are averaged over about 0.1 eV, so beside a steep edge they take in its tail.", "The rest of the states lies in shells that aren't named, such as most elements' outer s, or in no orbital, as between the atoms. Most metals' empty p shells aren't projected on, so their neighbours' counts and shares take in part of that weight.", "The d shell of La is wide enough to take in part of the neighbours' states, so its weight in the filled states and at the Fermi level can be too high.", "The f shell of La is empty in the free atom, so its count is mixed in from other states, and its weight in the filled states and at the Fermi level depends much on the projection.", "These states are calculated without spin–orbit coupling, which would split Pt 5d.", "The remaining notes are on the crystal's structure and ground state.", "r²SCAN puts the magnetic metals Cr, Fe and Co too low in energy beside many of their compounds, so one that has been made can seem unstable, most of all where that element is among its competing phases."], "caution": "The crystal's structure or ground state is in some doubt; see the notes after the results.", "values": {"filled_shells": {"La 5d": {"electrons_per_atom": 2.2, "centre_eV": -1.63, "lower_mark_eV": -3.1, "upper_mark_eV": -0.3}, "La 4f": {"electrons_per_atom": 0.2, "centre_eV": -1.48, "lower_mark_eV": -2.9, "upper_mark_eV": -0.2}, "Co 3d": {"electrons_per_atom": 8.0, "centre_eV": -1.68, "lower_mark_eV": -2.2, "upper_mark_eV": -1.2}, "Pt 5d": {"electrons_per_atom": 8.8, "centre_eV": -4.04, "lower_mark_eV": -4.2, "upper_mark_eV": -3.6}}, "states_at_the_fermi_level_per_eV_per_atom": 0.93, "mean_states_per_eV_per_atom_in_ranges_from_the_fermi_level": {"−1.5 to 0 eV": 1.03, "−0.3 to 0 eV": 0.89, "0 to 0.3 eV": 1.01, "0 to 1.5 eV": 1.52}, "shares_at_the_fermi_level_percent": {"La 5d": 68, "Co 3d": 8, "La 4f": 6, "the rest": 17}, "states_at_the_fermi_level_per_eV_per_atom_of_its_element": {"La 5d": 0.96, "La 4f": 0.085, "Co 3d": 0.26, "Pt 5d": 0.054}}, "structure": {"cell": {"a": 7.102, "b": 12.348, "c": 12.739, "beta": 100.25}, "sites": [["La", "4i", 0.1837, 0, 0.6174], ["La", "4i", 0.373, 0, 0.1189], ["La", "8j", 0.1335, 0.1653, 0.8887], ["La", "8j", 0.2112, 0.3235, 0.6178], ["Co", "2a", 0, 0, 0], ["Co", "4g", 0, 0.3346, 0], ["Co", "4h", 0, 0.1664, 0.5], ["Pt", "2d", 0, 0.5, 0.5]], "relaxed_in": "r²SCAN+rVV10", "starting_structure": "a calculated one from the Alexandria database"}, "ground_state": {"method": "r²SCAN+rVV10", "program": "our DFT code", "energy_above_hull_meV_per_atom": 125, "magnetic_order": "ferromagnetic"}, "notes_on_the_results": {"notes": ["Within 1.5 eV of the Fermi level the density of states, per eV and atom and averaged over about 0.1 eV, is highest (2.82) at the lower end of that range. Within 1.5 eV of the Fermi level it is lowest (0.39) at −0.65 eV.", "The remaining notes are on the crystal's structure and ground state.", "DFT often gives a metal weak moments that the real one lacks, so this one's may not be real."]}, "run_times": {"this_property": ["Our DFT code, r²SCAN+rVV10 single point with density of states, 2 runs (18 atoms, 108 k-points, 726-point k-mesh for the density of states, spin-polarised): 3.7 to 4.7 min each on 16 vCPUs (AMD EPYC)."]}}